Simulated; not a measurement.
{"formula": "Mg2ZrZn4", "space_group": "Immm", "property": "optical response and colour of a metal", "method": {"name": "r²SCAN", "program": "dft", "known_error": "In our tests on 21 metals, its reflectance near 633 nm missed the measured one by 4 percentage points in the median, but by 19 to 28 in copper, TiN and AuAl₂, and in an earlier test by 38 in VN."}, "notes": ["The spectrum is that of independent particles, without local fields or spin–orbit coupling. The free electrons' damping isn't calculated, but taken as 0.1 eV. The transitions between bands are smeared by 0.1 eV, and their lifetimes, which would smooth peaks and dips, are left out.", "A reflectance is a flat surface's at normal incidence, and the colour is that of its mirror reflection in daylight. They and ε are means over polarisations. The film is free-standing and has that mean ε, and the sunlight is AM1.5G. The sphere is far smaller than the wavelength, and a value for a range is a mean over photon energy. The dip is the lowest clear local minimum from 390 to 750 nm, and its place is only rough.", "The lowest plasmon is taken as the first energy at which ε₁ rises through zero with an ε₂ under 2, or under 5 if that zero is sharp. The strongest peak of energy loss can lie far higher. Over 8 eV ε₁ often grazes zero, so the plasmon can be many eV wide, and another zero could have counted. Its energy hasn't been tested against measurement."], "values": {"unscreened_plasma_energy_of_free_electrons_eV": 4.63, "least_unscreened_plasma_energy_over_polarisations_eV": 3.51, "polarisation_of_plasmon_and_onset": "along a", "lowest_plasmon_eV": 13.65, "interband_onset_eV": null, "reflectance_percent": {"450 nm": 60, "550 nm": 58, "633 nm": 61, "650 nm": 62}, "permittivity_at_633_nm": {"ε1": -5.3, "ε2": 21}, "dip_in_reflectance": {"wavelength_nm": 510, "reflectance_percent": 57}, "interband_ε2": {"0.5 eV": 57, "0.75 eV": 50, "1 eV": 57, "1.25 eV": 39, "1.5 eV": 29, "2 eV": 21, "3 eV": 16, "5 eV": 5.6}, "plasmonic_quality_−ε1/ε2_at_633_nm": 0.25, "colour_CIELAB": {"L*": 81, "a*": 3, "b*": -1, "C*": 3}, "sunlight_absorbed_by_an_opaque_piece_percent": 35, "daylight_through_a_10_nm_film_percent": 21, "width_of_hyperbolic_range_eV": 0.0, "absorption_of_a_small_sphere_in_water_um2_per_um3": {"400 to 700 nm": 13, "700 to 1350 nm": 3.8}, "mean_interband_ε2_from_800_to_2500_nm": 46}, "structure": {"cell": {"a": 3.161, "b": 4.325, "c": 17.825}, "sites": [["Mg", "4i", 0, 0, 0.3001], ["Zr", "2b", 0, 0.5, 0.5], ["Zn", "4i", 0, 0, 0.1405], ["Zn", "4j", 0.5, 0, 0.4309]], "relaxed_in": "r²SCAN", "starting_structure": "a calculated one from the Alexandria database"}, "ground_state": {"method": "r²SCAN", "program": "dft", "energy_above_hull_meV_per_atom": 56, "magnetic_order": "none"}, "notes_on_the_results": {"notes": ["The free electrons' plasma energy is 4.63 eV (5.8 along a, 4.2 along b and 3.5 along c). The plasmon is given for light polarised along a, where the crystal conducts best. With the transitions between bands, the lowest plasmon lies at 13.65 eV, where that polarisation's ε₁ rises through zero and ε₂, with the free electrons' part, is 0.39.", "For light polarised along a, the ε₂ of the transitions between bands is already over 1 at 0.3 eV, the lowest energy that is looked at, so no onset is given. A clear window, in which it stays under 1 just above the plasmon, is looked for only where the plasmon lies under 5 eV.", "At 633 nm, by axis, ε is −12 + 16i along a, 3.2 + 22i along b and −7.4 + 26i along c. Depending on the polarisation, it reflects 68% along a, 53% along b and 63% along c, a contrast of 15 points.", "The absorption of a small sphere of it in water has no strong, clear peak between 0.5 and 5 eV, but rises to 81 μm² per μm³ by 5 eV. The sphere's plasmon needs ε₁ near −3.5 and a small ε₂.", "From 0.47 eV to 1.15 eV, ε₁ is negative for one polarisation and positive for another, and that is the widest of several such stretches. But to count as hyperbolic it has to be larger in size than ε₂ in both, and no such range is 0.05 eV wide. Within that stretch it comes nearest at 0.73 eV, where ε is −41 + 73i along a, −7.1 + 45i along b and 27 + 48i along c."]}, "run_times": {"this_property": ["r²SCAN single point with independent-particle optics (7 atoms, 512 k-points, 85 bands, k·p interpolation between the k-points): 39 s on 4 vCPUs (AMD EPYC)."]}}